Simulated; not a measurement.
{"formula": "Cr2Ni6Ru", "space_group": "C2/m", "property": "Bader charges", "method": {"name": "r²SCAN, with Bader's analysis of the density", "program": "our DFT code", "known_error": "In our tests on over 100 crystals, our DFT code's and VASP's mean charges of an element differed by 0.01 e in the median, and by about 0.3 e at most, in perchlorates, where our DFT code's match a calculation with all the electrons."}, "notes": ["Sites are numbered by element in the order of the structure's list, and are given only where an element's atoms differ by 0.05 e or more.", "A Bader charge is not an oxidation state: in a salt it's usually smaller, and in an alloy it also counts how the atoms share the space.", "Our own script averages the atoms' charges, and gives any maximum of the density on a bond between two like atoms of a non-metal or metalloid to those atoms.", "Electrons between the atoms, as in an electride, count as an atom's unless the density has a maximum there.", "The remaining notes are on the crystal's structure and ground state.", "r²SCAN puts the magnetic metals Cr, Fe and Co too low in energy beside many of their compounds, so one that has been made can seem unstable, most of all where that element is among its competing phases.", "r²SCAN can give a metal moments that are too large, or that the real one lacks, and can choose the wrong order."], "caution": "The crystal's structure or ground state is in some doubt; see the notes after the results.", "values": {"mean_charges_e": {"Cr": 0.79, "Ni": -0.2, "Ru": -0.41}, "charges_of_unlike_sites_e": {"Ni1": -0.26, "Ni2": -0.22, "Ni3": -0.11}, "mean_basin_volumes_Å3": {"Cr": 9.9, "Ni": 11.3, "Ru": 14.9}}, "structure": {"cell": {"a": 10.78, "b": 3.553, "c": 5.639, "beta": 108.65}, "sites": [["Cr", "4i", 0.4436, 0, 0.6699], ["Ni", "4i", 0.1146, 0, 0.6682], ["Ni", "4i", 0.2252, 0, 0.3334], ["Ni", "4i", 0.3286, 0, 0.9989], ["Ru", "2a", 0, 0, 0]], "relaxed_in": "r²SCAN", "starting_structure": "a calculated one from the Alexandria database"}, "ground_state": {"method": "r²SCAN", "program": "our DFT code", "energy_above_hull_meV_per_atom": 53, "magnetic_order": "antiferromagnetic"}, "notes_on_the_results": {"notes": ["The remaining notes are on the crystal's structure and ground state.", "The ground state leaves out spin–orbit coupling, which is strong on Ru, and can change or remove the moments, and with them the order and any gap."]}, "run_times": {"this_property": ["Our DFT code, r²SCAN single point with Bader charges (18 atoms, 540 k-points, spin-polarised): 2.9 min on 16 vCPUs (AMD EPYC)."]}}